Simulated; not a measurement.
{"formula": "Mg5SeS4", "space_group": "I4/mmm", "property": "surface energy and band edges", "of": {"face": "(1 1 0)", "termination": "Mg5SeS4, with Mg5SeS4 at 2.63 Å beneath it as cut"}, "method": {"name": "r²SCAN on a slab, with HSE06 for the band edges that are marked so", "program": "dft", "known_error": "In our tests on ten faces, ionisation energies were on average 0.4 eV off in HSE06 and 0.8 in r²SCAN, and up to 1.1 and 1.7 too low (MgO), and seven faces' affinities 0.3 and 0.4 eV off on average, and up to 0.9 and 1.2; the surface energy is untested."}, "notes": ["The band edges are the crystal's own, and leave out the face's states in the gap.", "The cut breaks 11.6 Mg–S (2.63 Å) and 2.9 Mg–Se (2.63 Å) bonds per nm², for the two new faces together.", "The slab is bare and stoichiometric. A learned potential (PET-OMat) chose its cut and starting positions, from which r²SCAN relaxed it, with its middle held. A reconstruction may have been missed.", "The remaining notes are on the crystal's structure and ground state.", "The gap in r²SCAN is typically 20 to 30% too narrow, by our tests."], "structure": {"cell": {"a": 3.722, "c": 26.274}, "sites": [["Mg", "2a", 0, 0, 0], ["Mg", "4e", 0, 0, 0.2003], ["Mg", "4e", 0, 0, 0.3964], ["Se", "2b", 0, 0, 0.5], ["S", "4e", 0, 0, 0.1018], ["S", "4e", 0, 0, 0.2989]], "relaxed_in": "r²SCAN", "starting_structure": "a calculated one from the Alexandria database", "slab": {"atoms": 60, "thickness_A": 15.8, "surface_cell": {"a": 5.26, "b": 13.4, "gamma": 101.3}}}, "values": {"surface_energy_J_per_m2": 0.45, "ionisation_energy_eV": 5.48, "electron_affinity_eV": 2.26, "ionisation_energy_hse06_eV": 5.8, "electron_affinity_hse06_eV": 2.29, "gap_at_face_eV": 3.08, "empty_surface_states_below_conduction_bottom_eV": 0.13, "tensile_surface_stress_averaged_over_directions_N_per_m": 1.6, "outer_atoms_move_out_from_slab_middle_A": {"Mg": {"least": -0.17, "greatest": 0.0}, "Se": 0.29, "S": 0.01}}, "ground_state": {"method": "r²SCAN", "program": "dft", "energy_above_hull_meV_per_atom": 13, "magnetic_order": "none"}, "run_times": {"this_property": ["The learned potential PET-OMat, first guess at the structure, which DFT may not use (10 atoms): 8 s on 4 vCPUs (Intel Xeon).", "The learned potential PET-OMat, screening and relaxations of candidate slabs, 3 runs (at most 128 atoms): from 31 s (1 face) to 3.1 min (14 faces) on 16 vCPUs, summing to 4.6 min.", "r²SCAN single point, 11 runs: from 5 s (10 atoms, 36 k-points, cell with vacuum) to 41 s (40 atoms, 8 k-points, cell with vacuum) on 4 vCPUs, summing to 3.0 min.", "r²SCAN single point, 7 runs (cell with vacuum): from 23 s (60 atoms, 8 k-points) to 53 s (120 atoms, 4 k-points) on 16 vCPUs (AMD EPYC), summing to 4.1 min.", "r²SCAN relaxation in a fixed cell, 2 runs (25 k-points, cell with vacuum): 10 s (10 atoms, 3 steps) and 20 s (20 atoms, 2 steps) on 4 vCPUs (AMD EPYC).", "r²SCAN relaxation in a fixed cell, 6 runs (cell with vacuum): from 27 s (40 atoms, 8 k-points, 4 steps) to 78 s (120 atoms, 4 k-points, 4 steps) on 16 vCPUs (AMD EPYC), summing to 4.8 min.", "r²SCAN single point with band energies, 4 runs (cell with vacuum): from 12 s (20 atoms, 36 k-points, bands at 23 k-points) to 2.3 min (120 atoms, 4 k-points, bands at 13 k-points) on 16 vCPUs (AMD EPYC), summing to 4.8 min.", "r²SCAN single point with band energies, 2 runs (10 atoms, bands at 1 k-point): 7 s (25 k-points) and 7 s (49 k-points) on 4 vCPUs (AMD EPYC).", "HSE06 single point with band energies (10 atoms, 25 k-points, bands at 4 k-points): 13 s on 16 vCPUs (AMD EPYC).", "HSE06 single point, 3 runs (cell with vacuum): from 22 s (10 atoms, 16 k-points) to 3.4 min (40 atoms, 3 k-points) on 16 vCPUs (AMD EPYC), summing to 6.6 min.", "HSE06 single point (80 atoms, 3 k-points, cell with vacuum): 66 min on 32 vCPUs (AMD EPYC).", "Together these used 42 vCPU-hours.", "These runs were for 4 cuts of its faces together."]}}